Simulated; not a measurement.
{"formula": "Bi2O2Te", "space_group": "I4/mmm", "property": "barrier to an ion's migration", "of": {"ion": "O", "charge": -2, "mechanism": "vacancy", "path": "the easiest"}, "method": {"name": "HSE06 in a supercell, on paths from nudged elastic bands in the learned potential PET-MAD", "program": "The DFT code, with UPET 0.3.1 and ASE 3.30 for the paths", "known_error": "In our tests on 21 barriers of charged defects in insulators, nearly all of them vacancies, HSE06 missed the measured one by 0.16 eV on average and was too low in 17, where r²SCAN missed by 0.13 eV."}, "notes": ["Within one search, any second potential only recalculates the energies, with no atom moved, and its figures aren't given here.", "The values leave out spin–orbit coupling.", "The remaining notes are on the crystal's structure and ground state.", "Without spin–orbit coupling, the gap in r²SCAN of a compound of Pb, Bi or Po can be far wider than the real one, as it is in PbTe and Bi₂Te₃.", "With spin–orbit coupling a gap in r²SCAN is usually too narrow, so it needn't be nearer the real one than the gap without."], "caution": "Some of these results are doubtful; see the notes after them.", "values": {"barrier_eV": null}, "structure": {"cell": {"a": 3.989, "c": 12.79}, "sites": [["Bi", "4e", 0, 0, 0.3458], ["O", "4d", 0, 0.5, 0.25], ["Te", "2a", 0, 0, 0]], "relaxed_in": "r²SCAN", "starting_structure": "a calculated one from the Materials Project"}, "ground_state": {"method": "r²SCAN", "program": "dft", "energy_above_hull_meV_per_atom": 0, "magnetic_order": "none"}, "notes_on_the_results": {"notes": ["No barrier is given, since with the charge of O as a simple ion, the vacancy's supercell has no gap left in HSE06, so either that isn't its charge, a level is partly filled, or the supercell is too small.", "The search ran in the learned potential PET-MAD, in a supercell of 45 atoms that repeats every 10.6 Å, with the crystal's lattice held. The vacancy is made by removing O²⁻, against a uniform background charge. The lattice is r²SCAN's, and HSE06's own could give another barrier.", "r²SCAN by the DFT code ran first, and put the saddle that seems to limit the path at 0.26 eV, with no correction for the cell's size. That isn't HSE06's value.", "Energies are counted from the vacancy's lowest form, and the potential's values, in the same supercell, are in brackets. Those come from structures that the potential relaxed and DFT didn't. The hop calculated in HSE06 is one of 2.82 Å along ⟨110⟩, with its saddle at 0.05 eV (1.05).", "The potential's own energies, on structures that it relaxed and DFT didn't, give 1.05 eV in this supercell. Taken as they stand, DFT's give a path in the ab plane at 0.05 eV. That figure fails a check, so it may be far off, and doesn't count as a value.", "The potential's own figures are also in doubt, since the top of a hop that may decide the barrier changes from 1.05 to 0.17 eV between supercells of 45 and 270 atoms."]}, "run_times": {"this_property": ["HSE06 single point, 5 runs: from 10 s (5 atoms, 72 k-points) to 16 min (44 atoms, 4 k-points, charged cell) on 16 vCPUs, summing to 41 min.", "r²SCAN single point, 13 runs: from 3 s (5 atoms, 72 k-points) to 81 s (44 atoms, 4 k-points, charged cell) on 4 vCPUs (AMD EPYC), summing to 12 min.", "The learned potential PET-MAD, relaxations and nudged elastic bands for a vacancy's hops (44 atoms, at least 1 path, minima and saddles relaxed again with 269 atoms): 77 s on 16 vCPUs (Intel Xeon).", "The learned potential PET-MAD, finite-difference Hessian to precondition DFT's steps, 2 runs (44 atoms): 39 to 42 s each on 4 vCPUs (Intel Xeon).", "Together these used 12 vCPU-hours."]}}